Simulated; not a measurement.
{"formula": "RbSbTeO6", "space_group": "P312", "property": "orbital make-up of the electronic states", "method": {"name": "r²SCAN, with Löwdin's projections of the states", "program": "our DFT code", "known_error": "In our tests on 61 crystals, our DFT code and VASP agreed within 0.05 eV on a centre and 1 point on a share nine times in ten, but another choice of orbitals often changes a share by 10 to 60% of itself, and typically moves a centre by 0.1 eV, or by 0.3 for an early metal's d and 0.7 for a metal's p."}, "notes": ["Our DFT code projects the states on free atoms' orbitals, made orthogonal by Löwdin's method, and our own script averages over energy, so counts and shares are approximate.", "A shell's centre is the mean energy of the middle 80% of its filled states, over all its element's atoms, and its marks are the means around their 10% and 90% points. Its count includes its share of the bonds, so a formally empty shell has one too.", "What a shell has below the lowest energy that is counted, as in the 2s bands of N, O and F, is left out, so its count can be short.", "Energies are from the valence-band top, and states are counted down to −12 eV, or −17 for Rb 4p, Sb 5s and Te 5s. A shell may have gaps between its marks, so its centre is a mean and needn't be a level. Weight in a distant band can pull a mark far out, and the centre too.", "The shares of the highest filled and the lowest empty state are means over any states that are degenerate with them. Those within 0.3 eV can differ, since a flatter band nearby can outweigh that state.", "The rest of the states lies in shells that aren't named, such as most elements' outer s, or in no orbital, as between the atoms. At the lowest empty state it is so large that the named shells are a poor description. Most metals' empty p shells aren't projected on, so their neighbours' counts and shares take in part of that weight.", "These states are calculated without spin–orbit coupling, which would split Rb 4p, Sb 5p and Te 5p.", "The remaining notes are on the crystal's structure and ground state.", "The gap in r²SCAN is typically 20 to 30% too narrow, by our tests."], "structure": {"cell": {"a": 5.255, "c": 6.38}, "sites": [["Rb", "1a", 0, 0, 0], ["Sb", "1d", "1/3", "2/3", 0.5], ["Te", "1f", "2/3", "1/3", 0.5], ["O", "6l", 0.3887, 0.0083, 0.6728]], "relaxed_in": "r²SCAN", "starting_structure": "a calculated one from the Alexandria database"}, "values": {"filled_shells": {"Rb 4p": {"electrons_per_atom": 6.0, "centre_eV": -7.31, "lower_mark_eV": -7.4, "upper_mark_eV": -6.9}, "Sb 5s": {"electrons_per_atom": 0.7, "centre_eV": -7.41, "lower_mark_eV": -9.8, "upper_mark_eV": -6.0}, "Sb 5p": {"electrons_per_atom": 1.1, "centre_eV": -3.9, "lower_mark_eV": -5.6, "upper_mark_eV": -2.3}, "Te 5s": {"electrons_per_atom": 0.7, "centre_eV": -9.05, "lower_mark_eV": -10.0, "upper_mark_eV": -6.9}, "Te 5p": {"electrons_per_atom": 1.3, "centre_eV": -4.58, "lower_mark_eV": -5.6, "upper_mark_eV": -3.2}, "O 2p": {"electrons_per_atom": 5.0, "centre_eV": -1.73, "lower_mark_eV": -5.3, "upper_mark_eV": -0.2}}, "shares_within_0.3_eV_of_the_valence_band_top_percent": {"O 2p": 98, "the rest": 2}, "shares_within_0.3_eV_of_the_conduction_band_bottom_percent": {"O 2p": 35, "Te 5s": 17, "Sb 5s": 14, "the rest": 34}, "shares_of_the_highest_filled_state_percent": {"O 2p": 98, "the rest": 2}, "shares_of_the_lowest_empty_state_percent": {"O 2p": 32, "Te 5s": 16, "Sb 5s": 13, "the rest": 40}}, "ground_state": {"method": "r²SCAN", "program": "our DFT code", "energy_above_hull_meV_per_atom": 24, "magnetic_order": "none"}, "notes_on_the_results": {"notes": ["The highest energy at which Rb 4p holds most of the states is −7.22 eV, and the next band begins 0.05 eV above that.", "The remaining notes are on the crystal's structure and ground state.", "The crystal lies 24 meV per atom above another structure of this formula, one from our own calculations in space group Imma."]}, "run_times": {"this_property": ["Our DFT code, r²SCAN single point with density of states (9 atoms, 144 k-points, 1,296-point k-mesh for the density of states): 8 s on 16 vCPUs (AMD EPYC)."]}}